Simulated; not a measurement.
{"material": "amorphous SiO₂/largely crystalline HfO₂ with an oxide layer of 50% Dy and 50% Gd", "family": "dipole layers between amorphous silica and largely crystalline hafnia", "design": {"dopant": "Dy", "codopant": "Gd", "share": 50}, "added_cations_1e14_per_cm2": {"Dy": 3.63, "Gd": 3.63}, "method": "Learned potentials made this structure. NEP89 quenched the two films, and PET-MAD relaxed them, and then, with every mass set to 25 u, melted the middle of the stack at 5000 K, held it at 3200 K for 4.5 ps, cooled it to 1400 K in 9 ps and then to 100 K, and relaxed it. r²SCAN in VASP at 420 eV (PAW, Γ point, dipole correction) then relaxed it for up to 12 steps, towards 0.12 eV/Å. Atoms tagged 0 stayed where the potentials put them, and those tagged 2 moved as one body. A threshold shift is the vacuum step of a blank, which is the same stack with a layer of HfO₂, less this stack's. The learned potential is poor for open 4f shells, so it melted Y in place of Dy, and only the DFT relaxation tells the two apart. There Dy is trivalent, with its 4f electrons held in the core, so their levels are left out of the gap. The learned potential is poor for open 4f shells, so it melted Y in place of Gd, and only the DFT relaxation tells the two apart. There Gd is trivalent, with its 4f electrons held in the core, so their levels are left out of the gap. Our DFT code has no PAW file of Eu, Gd or Yb with 4f in the core, so VASP calculated these cells. The undoped ones are our DFT code's.", "check_against_measurements": "This method missed its check: for six elements, differences between mean shifts were 0.32 V off, where 0.25 was allowed and predicting no change gives 0.44. That supports a large change's direction, and not its size. The other quantities are unchecked. Measured with Dy alone, in other stacks: about −0.25 V from a 1 nm cap, of which an unknown share reached the interface (Van Elshocht et al., Journal of Vacuum Science and Technology B 27, 209, 2009). Measured with Gd alone, in other stacks: about −0.35 V from a cap of unknown dose, though +0.11 V without the gate's silicon overlayer (Caraveo-Frescas et al., Applied Physics Letters, 2012).", "limits": "There is no silicon channel, gate metal or fixed charge, and the layer was put at the interface by hand. The potentials have no explicit long-range electrostatics. PET-MAD's energies favour large dipoles more than r²SCAN's do, so it probably exaggerates differences between layers. The slab's free faces can set its gap. The melt's height is fixed by an assumed volume for each oxide, which the added thickness mostly repeats.", "note": "This is one small glass. Its step scatters from glass to glass by 0.6 to 1.2 V, depending on the layer, so only the mean of many is a prediction. A state's shares are of its weight inside VASP's PAW spheres, and another division would give other shares.", "caution": "Some of these results are doubtful; see the notes after them.", "zero_of_the_shifts": "The blank only adds HfO₂ to HfO₂, which should shift nothing, yet its vacuum step lies 0.26 ± 0.05 V from that of the stack with no layer, for an unknown cause. So the zero of these shifts is unsure by about that much, and those from the blank were mostly more negative than the measured ones.", "threshold_shift_of_all_cells_V": {"mean": -0.397, "standard_error": 0.07, "cells": 128, "mean_from_the_stack_with_no_layer": -0.133}, "r2SCAN": {"vacuum_step_hafnia_less_silica_eV": -0.448, "slab_gap_eV": 4.294, "highest_filled_state_shares": {"O": 0.94, "Si": 0.0, "Hf": 0.06, "Gd": 0.0, "Dy": 0.0}, "lowest_empty_state_shares": {"O": 0.29, "Si": 0.16, "Hf": 0.35, "Gd": 0.1, "Dy": 0.11}, "threshold_shift_V": -0.818, "largest_force_left_eV_per_angstrom": 0.103, "dopants": {"Dy": {"effective_coordination_number": 5.15, "oxygen_bond_angstrom": 2.231, "share_of_its_oxygens_on_Si": 0.47, "share_of_its_oxygens_on_Hf": 0.41}, "Gd": {"effective_coordination_number": 5.26, "oxygen_bond_angstrom": 2.289, "share_of_its_oxygens_on_Si": 0.56, "share_of_its_oxygens_on_Hf": 0.33}}, "Si_O_Si_bridges": 40, "oxygens_on_one_Si": 16, "O_O_bonds": 0}, "structure_from_the_learned_potentials": {"cell_angstrom": [10.5, 10.5, 29.0], "elements": "O O Si O O O O O O Si Si O Si Si Si O O O Si O O O Si O O O Si Si O O Si O O O Si O Si O O Si O O O O O Si O Si O Si Si O O Si Si Si O O O O O Si O O O O Si Si O O O O Hf O O Hf Hf O O Hf O O O Hf O O O O O O O O O Hf O O O Hf Hf O O Hf O Hf O O Hf O Hf O Hf O O O Hf O Hf Hf O O O O O Hf Hf O Hf Hf Hf Hf O O O O O O Hf O O O O Hf O O O O O Gd O O O Dy Dy Gd O Gd O Dy Gd O O O O Dy", "tags": "01111011100000101111101111100001011011100010001001100011011011101101010121122121111122211211222211222111122221212111122222112112111111221122222211111111111111111111", "positions_angstrom": [[4.499, 5.243, 8.015], [2.144, 2.528, 9.471], [6.415, 7.204, 10.881], [4.777, 10.442, 14.393], [2.915, 8.555, 12.072], [5.368, 9.921, 7.845], [3.763, 7.339, 15.414], [9.816, 1.094, 11.784], [7.624, 3.832, 14.918], [0.792, 3.009, 8.666], [7.914, 2.068, 6.391], [8.447, 5.785, 8.524], [2.76, 0.124, 5.651], [0.438, 2.083, 5.881], [8.984, 6.528, 9.869], [2.792, 8.955, 5.237], [8.887, 5.428, 11.073], [10.394, 9.008, 12.015], [8.097, 2.384, 15.465], [7.915, 7.641, 10.495], [1.038, 0.151, 13.69], [0.823, 3.657, 5.496], [3.87, 8.456, 10.79], [6.016, 1.183, 9.835], [7.242, 9.323, 13.708], [10.14, 3.002, 9.85], [2.385, 1.842, 10.915], [3.788, 9.513, 8.038], [1.086, 4.467, 7.947], [6.609, 2.054, 5.386], [2.963, 7.455, 6.068], [5.802, 6.694, 9.47], [4.731, 3.863, 5.761], [6.106, 3.273, 11.572], [4.405, 5.889, 9.469], [4.02, 1.155, 5.232], [5.236, 4.612, 11.903], [8.785, 6.012, 13.763], [5.416, 8.434, 11.277], [8.201, 5.135, 7.067], [9.337, 1.757, 5.638], [6.716, 5.608, 6.498], [9.484, 3.523, 12.566], [8.079, 3.522, 7.095], [2.84, 0.066, 7.27], [6.01, 0.874, 8.26], [4.277, 4.728, 10.568], [5.057, 2.26, 5.918], [9.622, 5.495, 6.297], [10.227, 2.612, 11.439], [5.564, 1.767, 11.286], [3.342, 8.028, 7.545], [1.396, 0.926, 5.19], [5.08, 5.308, 6.486], [9.472, 5.186, 12.543], [5.174, 7.477, 16.215], [7.493, 1.018, 7.582], [3.917, 1.815, 11.348], [6.195, 5.965, 11.93], [1.676, 6.366, 6.085], [3.324, 7.01, 10.108], [6.342, 0.129, 13.871], [10.466, 7.078, 9.782], [4.261, 6.503, 5.688], [3.577, 9.56, 9.648], [1.683, 0.384, 11.086], [0.707, 5.04, 6.434], [0.495, 10.492, 12.166], [0.707, 1.94, 7.463], [1.357, 2.761, 11.904], [5.08, 1.998, 7.531], [6.177, 0.82, 12.4], [9.21, 4.638, 22.27], [2.196, 2.14, 20.067], [1.936, 4.939, 15.423], [3.958, 2.051, 23.376], [7.458, 2.052, 23.378], [5.915, 2.088, 19.356], [5.707, 6.0, 23.751], [2.088, 9.199, 18.236], [2.18, 10.184, 20.033], [5.688, 7.437, 20.082], [9.682, 4.962, 16.669], [9.154, 8.929, 17.488], [0.454, 8.774, 21.994], [9.211, 3.196, 23.8], [3.958, 8.773, 21.992], [3.743, 2.204, 18.127], [0.479, 8.023, 17.678], [3.962, 6.052, 21.792], [8.956, 4.931, 19.915], [4.976, 7.088, 17.795], [7.452, 8.772, 21.993], [9.203, 9.886, 22.278], [7.456, 6.054, 21.792], [9.204, 0.752, 23.75], [2.408, 4.893, 20.112], [7.953, 5.599, 15.703], [5.706, 9.89, 22.281], [7.463, 3.523, 21.984], [2.207, 3.193, 23.794], [0.337, 1.156, 19.748], [5.761, 10.184, 20.179], [5.603, 3.606, 18.068], [5.931, 8.865, 16.427], [0.458, 6.054, 21.791], [5.711, 4.64, 22.269], [5.707, 0.755, 23.757], [0.455, 7.297, 23.381], [9.278, 10.214, 20.186], [3.957, 7.298, 23.38], [0.358, 0.051, 18.061], [9.202, 8.442, 23.805], [5.693, 4.804, 19.991], [9.138, 3.781, 18.239], [2.705, 7.572, 19.088], [7.291, 6.109, 19.67], [0.456, 2.05, 23.374], [2.206, 5.998, 23.747], [3.96, 3.522, 21.982], [2.206, 0.751, 23.748], [0.454, 0.803, 21.791], [9.413, 9.916, 15.792], [7.568, 0.876, 19.714], [7.453, 7.297, 23.382], [0.513, 2.911, 18.143], [2.318, 3.558, 18.692], [2.206, 9.885, 22.276], [5.951, 8.826, 18.546], [4.004, 6.243, 19.593], [7.808, 7.679, 18.53], [9.074, 2.231, 19.672], [0.942, 7.824, 14.324], [2.4, 9.947, 16.277], [3.964, 0.803, 21.793], [2.206, 8.441, 23.803], [4.014, 0.921, 19.708], [7.239, 4.911, 17.826], [7.454, 0.803, 21.794], [0.458, 3.523, 21.98], [5.703, 8.444, 23.81], [2.21, 4.637, 22.269], [9.207, 6.0, 23.749], [5.709, 3.198, 23.795], [0.569, 5.477, 12.64], [8.932, 7.427, 16.001], [9.725, 2.316, 15.117], [4.098, 1.132, 16.125], [6.028, 6.235, 15.556], [7.991, 2.447, 17.131], [2.321, 2.163, 15.341], [9.198, 8.581, 14.059], [0.598, 0.772, 15.914], [2.786, 9.024, 14.275], [4.134, 10.041, 18.219], [4.106, 4.872, 15.272], [4.335, 4.507, 13.213], [1.164, 7.258, 11.535], [1.041, 3.46, 14.19], [5.17, 3.147, 16.189], [3.893, 4.779, 17.974], [7.11, 1.218, 14.876], [7.524, 10.176, 18.138], [0.67, 6.585, 16.042]]}, "structure_after_r2SCAN": {"cell_angstrom": [10.5, 10.5, 29.0], "elements": "O O Si O O O O O O Si Si O Si Si Si O O O Si O O O Si O O O Si Si O O Si O O O Si O Si O O Si O O O O O Si O Si O Si Si O O Si Si Si O O O O O Si O O O O Si Si O O O O Hf O O Hf Hf O O Hf O O O Hf O O O O O O O O O Hf O O O Hf Hf O O Hf O Hf O O Hf O Hf O Hf O O O Hf O Hf Hf O O O O O Hf Hf O Hf Hf Hf Hf O O O O O O Hf O O O O Hf O O O O O Gd O O O Dy Dy Gd O Gd O Dy Gd O O O O Dy", "tags": "01111011100000101111101111100001011011100010001001100011011011101101010121122121111122211211222211222111122221212111122222112112111111221122222211111111111111111111", "positions_angstrom": [[4.499, 5.243, 8.015], [2.166, 2.54, 9.462], [6.466, 7.18, 10.884], [4.947, 10.321, 14.264], [2.971, 8.53, 12.012], [5.368, 9.921, 7.845], [3.972, 7.285, 15.358], [9.889, 1.001, 11.8], [7.805, 3.767, 14.842], [0.792, 3.009, 8.666], [7.914, 2.068, 6.391], [8.447, 5.785, 8.524], [2.76, 0.124, 5.651], [0.438, 2.083, 5.881], [9.027, 6.442, 9.896], [2.792, 8.955, 5.237], [8.869, 5.287, 11.042], [10.474, 8.935, 11.986], [8.21, 2.31, 15.42], [7.986, 7.572, 10.538], [1.193, 0.048, 13.627], [0.823, 3.657, 5.496], [3.919, 8.443, 10.736], [6.036, 1.193, 9.824], [7.422, 9.284, 13.564], [10.164, 2.937, 9.864], [2.426, 1.831, 10.895], [3.788, 9.513, 8.038], [1.086, 4.467, 7.947], [6.609, 2.054, 5.386], [2.963, 7.455, 6.068], [5.876, 6.628, 9.476], [4.731, 3.863, 5.761], [6.148, 3.282, 11.561], [4.454, 5.87, 9.466], [4.02, 1.155, 5.232], [5.248, 4.6, 11.887], [8.828, 5.995, 13.673], [5.472, 8.438, 11.207], [8.201, 5.135, 7.067], [9.337, 1.757, 5.638], [6.716, 5.608, 6.498], [9.479, 3.415, 12.569], [8.079, 3.522, 7.095], [2.84, 0.066, 7.27], [6.01, 0.874, 8.26], [4.298, 4.702, 10.55], [5.057, 2.26, 5.918], [9.622, 5.495, 6.297], [10.263, 2.528, 11.454], [5.613, 1.775, 11.276], [3.342, 8.028, 7.545], [1.396, 0.926, 5.19], [5.08, 5.308, 6.486], [9.479, 5.07, 12.504], [5.419, 7.436, 16.091], [7.493, 1.018, 7.582], [3.964, 1.794, 11.342], [6.177, 5.969, 11.952], [1.676, 6.366, 6.085], [3.391, 7.002, 10.063], [6.504, 0.065, 13.773], [10.532, 6.935, 9.888], [4.261, 6.503, 5.688], [3.596, 9.572, 9.638], [1.745, 0.356, 11.024], [0.707, 5.04, 6.434], [0.595, 10.415, 12.12], [0.707, 1.94, 7.463], [1.392, 2.7, 11.913], [5.08, 1.998, 7.531], [6.296, 0.842, 12.358], [9.537, 4.586, 22.085], [2.5, 2.088, 19.87], [2.15, 4.866, 15.529], [4.285, 2.0, 23.191], [7.785, 2.0, 23.193], [6.217, 2.029, 19.27], [6.034, 5.949, 23.566], [2.373, 9.139, 18.134], [2.487, 10.136, 19.892], [5.998, 7.376, 19.929], [9.952, 4.812, 16.424], [9.442, 8.88, 17.442], [0.781, 8.723, 21.809], [9.538, 3.144, 23.615], [4.285, 8.722, 21.806], [4.095, 2.188, 18.02], [0.757, 7.97, 17.601], [4.289, 6.0, 21.607], [9.269, 4.882, 19.715], [5.312, 7.014, 17.669], [7.779, 8.721, 21.808], [9.53, 9.835, 22.092], [7.783, 6.002, 21.607], [9.53, 0.7, 23.565], [2.74, 4.831, 19.939], [8.156, 5.536, 15.621], [6.033, 9.838, 22.095], [7.79, 3.472, 21.799], [2.534, 3.142, 23.609], [0.647, 1.138, 19.593], [6.076, 10.122, 20.009], [5.953, 3.503, 17.936], [6.15, 8.842, 16.299], [0.785, 6.003, 21.606], [6.038, 4.588, 22.084], [6.034, 0.704, 23.572], [0.782, 7.245, 23.195], [9.582, 10.16, 20.001], [4.284, 7.246, 23.195], [0.645, 0.008, 17.936], [9.529, 8.39, 23.62], [6.023, 4.744, 19.821], [9.428, 3.723, 18.086], [3.05, 7.52, 18.931], [7.592, 6.068, 19.518], [0.783, 1.999, 23.189], [2.533, 5.946, 23.562], [4.287, 3.47, 21.797], [2.533, 0.7, 23.562], [0.781, 0.752, 21.606], [9.651, 9.785, 15.705], [7.874, 0.824, 19.549], [7.78, 7.246, 23.196], [0.802, 2.896, 18.018], [2.634, 3.521, 18.511], [2.533, 9.834, 22.09], [6.241, 8.777, 18.404], [4.328, 6.173, 19.43], [8.107, 7.658, 18.437], [9.368, 2.172, 19.48], [1.131, 7.66, 14.149], [2.626, 9.875, 16.192], [4.291, 0.752, 21.608], [2.533, 8.389, 23.618], [4.326, 0.879, 19.557], [7.542, 4.912, 17.668], [7.781, 0.752, 21.609], [0.785, 3.472, 21.795], [6.03, 8.393, 23.624], [2.537, 4.586, 22.084], [9.534, 5.948, 23.564], [6.036, 3.146, 23.61], [0.584, 5.331, 12.644], [9.168, 7.323, 15.97], [9.84, 2.178, 15.135], [4.353, 1.064, 16.021], [6.261, 6.212, 15.399], [8.064, 2.437, 17.099], [2.521, 2.096, 15.262], [9.32, 8.474, 14.002], [0.816, 0.663, 15.793], [2.999, 8.954, 14.194], [4.416, 10.009, 18.076], [4.321, 4.808, 15.269], [4.31, 4.461, 13.164], [1.237, 7.165, 11.65], [1.114, 3.468, 14.264], [5.452, 3.068, 16.074], [4.234, 4.718, 17.825], [7.221, 1.132, 14.851], [7.804, 10.124, 17.981], [0.877, 6.543, 15.97]]}, "notes_on_the_results": {"known_limit": "Where our DFT code holds a lanthanide's 4f shell in the core, it uses pslibrary's PAW files with an added f projector. That projector was set by agreement with VASP, so a repeat in VASP isn't wholly independent. "}, "run_times": ["melt and quench of 2 cells with the learned potential PET-MAD, 64 runs (164 atoms): 2,118 to 5,476 s each on 4 vCPUs (AMD EPYC, Intel Xeon).", "r²SCAN relaxation in VASP, 128 runs (164 atoms): 1,031 to 5,583 s each on 16 vCPUs (AMD EPYC, Intel Xeon).", "HSE06 single point in VASP, 4 runs (164 atoms): 1,487 to 2,239 s each on 16 vCPUs (AMD EPYC)."]}